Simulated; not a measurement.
{"formula": "PrCuCd", "space_group": "P-62m", "property": "Bader charges", "method": {"name": "r²SCAN, with Bader's analysis of the density", "program": "our DFT code", "known_error": "In our tests on ten compounds of lanthanides with 4f in the core, our DFT code's charge on the lanthanide was 0.03 to 0.08 e higher than VASP's, and no other element's differed by more."}, "notes": ["Sites are numbered by element in the order of the structure's list, and are given only where an element's atoms differ by 0.05 e or more.", "A Bader charge is not an oxidation state: in a salt it's usually smaller, and in an alloy it also counts how the atoms share the space.", "Our own script averages the atoms' charges, and gives any maximum of the density on a bond between two like atoms of a non-metal or metalloid to those atoms.", "Electrons between the atoms, as in an electride, count as an atom's unless the density has a maximum there.", "The remaining notes are on the crystal's structure and ground state.", "Pr is calculated as trivalent, with its 4f electrons held in the core, so their moment and levels are left out. Its PAW file is pslibrary's, regenerated with an added f projector that was set by agreement with VASP."], "values": {"mean_charges_e": {"Pr": 1.36, "Cu": -0.87, "Cd": -0.49}, "charges_of_unlike_sites_e": {"Cu1": -0.57, "Cu2": -1.02}, "mean_basin_volumes_Å3": {"Pr": 22.5, "Cu": 20.8, "Cd": 24.5}}, "structure": {"cell": {"a": 7.597, "c": 4.066}, "sites": [["Pr", "3f", 0.4144, 0, 0], ["Cu", "1a", 0, 0, 0], ["Cu", "2d", "1/3", "2/3", 0.5], ["Cd", "3g", 0.7576, 0, 0.5]], "relaxed_in": "r²SCAN", "starting_structure": "a calculated one from the Materials Project"}, "ground_state": {"method": "r²SCAN", "program": "our DFT code", "energy_above_hull_meV_per_atom": 17, "magnetic_order_without_4f_moments": "none"}, "run_times": {"this_property": ["Our DFT code, r²SCAN single point with Bader charges (9 atoms, 588 k-points): 58 s on 4 vCPUs (AMD EPYC)."]}}